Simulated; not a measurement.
{"formula": "CsHgPd2F8", "space_group": "P-1", "property": "a calculation that gave no result", "of": {"calculation": "magnetocrystalline anisotropy", "settings": {"functional": "r2SCAN", "self-consistent": false}}, "method": {"name": "magnetocrystalline anisotropy, for the crystal as relaxed in r²SCAN", "program": "dft"}, "notes": ["The remaining notes are on the crystal's structure and ground state.", "r²SCAN can choose the wrong magnetic order, or give one to a crystal that really has none."], "caution": "The crystal's structure or ground state is in some doubt; see the notes after the results.", "structure": {"cell": {"a": 4.445, "b": 5.182, "c": 9.328, "alpha": 94.08, "beta": 89.21, "gamma": 97.79}, "sites": [["Cs", "1a", 0, 0, 0], ["Hg", "1b", 0, 0, 0.5], ["Pd", "2i", 0.4878, 0.5086, 0.3045], ["F", "2i", 0.111, 0.2656, 0.3188], ["F", "2i", 0.1382, 0.2467, 0.7119], ["F", "2i", 0.4047, 0.7182, 0.4824], ["F", "2i", 0.4343, 0.6701, 0.8762]], "relaxed_in": "r²SCAN", "starting_structure": "a calculated one from the Alexandria database"}, "ground_state": {"method": "r²SCAN", "program": "dft", "energy_above_hull_meV_per_atom": 89, "magnetic_order": "ferromagnetic", "kind_of_order_is_decided_in_this_method": false}, "notes_on_the_results": {"notes": ["The anisotropy is not settled, since second variation couldn't be solved, and self-consistent runs alone aren't made for an order of so low a symmetry. The finest k-mesh has 72 points, with a smearing of 0.05 eV.", "The remaining notes are on the crystal's structure and ground state.", "The magnetic order is undecided, since the lowest states are too close to rank with confidence.", "The gap depends on the order: in r²SCAN and on the same k-points, another state, with opposed spins and no net moment, has a gap that is 0.08 eV wider.", "In r²SCAN, a gap as narrow as this crystal's is often half the real one, or less."]}, "run_times": {"this_calculation": ["r²SCAN single point with force-theorem magnetic anisotropy, stopped by an error (12 atoms, 72 k-points, spin-polarised): 29 s on 16 vCPUs (Intel Xeon).", "r²SCAN single point (12 atoms, 72 k-points, spin-polarised): 26 s on 16 vCPUs (Intel Xeon).", "pymatgen, Ewald sums of magnetic dipoles: 2 s on 4 vCPUs (AMD EPYC).", "Together these used 15 vCPU-minutes."]}}